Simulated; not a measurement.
{"formula": "SrCa2SiO", "space_group": "P4/mmm", "property": "electric field gradients and quadrupole couplings", "method": {"name": "r²SCAN", "program": "dft", "known_error": "In our tests on 74 crystals, 83 quadrupole couplings of various elements lay typically 10% from the measured ones, and within 25% four times in five, though small ones can be far off."}, "notes": ["The gradients are for atoms at rest. Vzz is the tensor's principal value of largest size. A coupling is the size of eQVzz/h, for the isotope's tabulated quadrupole moment Q (Stone, IAEA, INDC(NDS)-0833, 2021)."], "caution": "Some of these results are doubtful; see the notes after them.", "values": {"sites": {"Sr": {"Vzz_1e21_V_per_m2": -6.25, "asymmetry": 0.0, "isotope": "87Sr", "quadrupole_coupling_size_MHz": 46.1, "highest_NQR_line_MHz": 7.68}, "Ca": {"Vzz_1e21_V_per_m2": -4.2, "asymmetry": 0.01, "isotope": "43Ca", "quadrupole_coupling_size_MHz": 4.14, "highest_NQR_line_MHz": 0.888}, "Si": {"Vzz_1e21_V_per_m2": 1.76, "asymmetry": 0.0}, "O": {"Vzz_1e21_V_per_m2": -1.75, "asymmetry": 0.0, "Vzz_axis": "along c (towards a neighbouring Sr)", "isotope": "17O", "quadrupole_coupling_size_MHz": 1.08, "highest_NQR_line_MHz": 0.325}}}, "structure": {"cell": {"a": 4.755, "c": 4.947}, "sites": [["Sr", "1a", 0, 0, 0], ["Ca", "2e", 0, 0.5, 0.5], ["Si", "1c", 0.5, 0.5, 0], ["O", "1b", 0, 0, 0.5]], "relaxed_in": "r²SCAN", "starting_structure": "a calculated one from the Alexandria database"}, "ground_state": {"method": "r²SCAN", "program": "dft", "energy_above_hull_meV_per_atom": 60, "magnetic_order": "none"}, "notes_on_the_results": {"notes": ["By Löwdin's projections, O's p orbital along the axis of Vzz holds 1.70 electrons, and the two across it 1.67 each on average. These counts move charge from anions to cations, so they compare only between sites with like neighbours, and to about 0.03 electron. In our tests an imbalance of under 0.2 electron followed the gradient poorly.", "At Sr, Ca and Si, a coarser mesh of k-points may change the gradient by up to a quarter, or by 0.04 × 10²¹ V/m² where it is small.", "The remaining notes are on the crystal's structure and ground state.", "The ground state's bands, in r²SCAN, touch or overlap only slightly, and that functional can close a real gap."]}, "run_times": {"this_property": ["r²SCAN single point with electric field gradients, 2 runs (5 atoms): 10 s (3,528 k-points) and 12 s (1,694 k-points) on 4 vCPUs (AMD EPYC).", "r²SCAN single point (5 atoms, 768 k-points): 5 s on 4 vCPUs (AMD EPYC).", "Together these used 1.8 vCPU-minutes."]}}